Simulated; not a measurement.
{"formula": "Mo", "space_group": "Im-3m", "property": "relaxed structure and ground state", "method": {"name": "PBEsol", "program": "dft", "in_general": "The crystal is relaxed with density functional theory in a plane-wave PAW code, using PBEsol, a GGA functional, with spin. DFT starts from a learned potential's guess (PET-MAD or PET-OMat) where that lies near the starting structure, and from the starting structure too where the guess goes far. A few collinear magnetic orders are tried wherever a moment survives, and the relaxation keeps the starting symmetry unless such an order lowers it. All this is at 0 K, for perfectly ordered crystals, without zero-point energy, spin–orbit coupling, a Hubbard U or long-range dispersion forces."}, "values": {"volume_Å3_per_atom": 15.33, "density_g_per_cm3": 10.4, "formation_energy_eV_per_atom": 0.0, "band_gap_eV": 0.0, "magnetic_order": "none"}, "structure": {"cell": {"a": 3.13}, "sites": [["Mo", "2a", 0, 0, 0]], "relaxed_in": "PBEsol", "starting_structure": "a measured one from the Crystallography Open Database", "before_relaxation": {"space_group": "Im-3m", "cell": {"a": 3.146}, "sites": [["Mo", "2a", 0, 0, 0]]}}, "measured": ["Measured at an unlisted temperature: a = 3.146 Å (Bernuy-Lopez et al., Chemistry of Materials, 2007; COD 4001313). The relaxed volume is 1.5% smaller."], "notes_on_the_results": {"notes": ["Relaxed Mo: space group Im-3m, 1 atom in the primitive cell, 15.33 Å³ per atom, 10.40 g/cm³", "Neighbours: Mo has 14 Mo (8 at 2.71 and 6 at 3.13 Å).", "Formation energy: 0.000 eV per atom, from bcc Mo (space group Im-3m).", "Magnetism: no moments. No lower state came from starting with parallel spins.", "Band gap (PBEsol): none, so it is a metal. The density of states at the Fermi level, averaged over about 0.1 eV, is 0.60 per eV per atom."]}, "run_times": {"this_calculation": ["PBEsol single point, 3 runs (1 atom): from 1 s (9×9×9 k-mesh, spin-polarised) to 2 s (16×16×16 k-mesh, light settings) on 4 vCPUs, summing to 4 s.", "PBEsol relaxation, 2 runs (1 atom): 2 s (18×18×18 k-mesh, 5 steps) and 3 s (24×24×24 k-mesh, 4 steps) on 4 vCPUs (AMD EPYC).", "PBEsol single point with band energies (1 atom, 15×15×15 k-mesh, bands at 413 k-points): 3 s on 4 vCPUs (Intel Xeon).", "Together these used 48 vCPU-seconds."]}}